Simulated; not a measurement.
{"what": "The passage of one Ni atom through monolayer 1H-MoS₂ with one S vacancy in the upper face, at 2% biaxial tension.", "series": ["Metals through monolayer 1H-MoS₂ with one S vacancy in the upper face, at 2% biaxial tension (the metal changes)", "Ni through monolayer 1H-MoS₂ with one S vacancy in the upper face, under biaxial tension (the strain changes)"], "method": "Plane-wave PAW DFT in our DFT code, with a smooth cutoff about 480 eV, Gaussian smearing of 0.01 eV, a dipole correction and a search for lower electronic states at each minimum and top. Structures, and every value that names no other method, are from r²SCAN+rVV10 on Γ alone, at its own lattice constant. The values of HSE06+rVV10, rev-vdW-DF2, RPBE are single points at those structures, and not their own minima or saddles. HSE06's rVV10 has our DFT code's own fitted damping. RPBE has no dispersion. Each value under energies includes the change that r²SCAN+rVV10 gave on a Γ-centred 3×3 k-mesh. The periodic cell is neutral, with one guest, and the sheet free-standing, with no substrate, metal film or field. Energies are static, with no zero-point or thermal terms, and with collinear spin and no spin–orbit coupling.", "search": "The learned potential PET-MAD-S 1.6 proposed the structures: it dropped the atom on up to ten spots of each face (or of one, where they're alike) and put it at 16 random places in the sheet, all within 2.5 Å of the defect's middle, and relaxed 14 ways through, of which 3 had their minima relaxed in DFT. The minima and tops given here were then relaxed in r²SCAN+rVV10, with every atom free and the cell fixed, the tops by a climbing elastic band. The atom was also dropped into the widest channel in r²SCAN+rVV10 itself. The path is the lowest over all those hops, which may be joined through copies by symmetry. Hops that looked far lower than the highest weren't climbed. No path was tried on which the atom stays behind in place of one of the sheet's, so a lower route may exist.", "lab_check": "The barriers are unchecked, as we found no measured one for a metal's passage through a known opening. Against related measurements, mostly on supported sheets or bulk crystals, r²SCAN+rVV10 missed two of our marks. Taking a top under the free atom's energy plus 0.3 eV as passable, it gave 4 of 5 reported outcomes (3 of them inferred with DFT's help), but not the only one that was blocked, Au at bilayer silica. For K on graphene it gave a binding 46% (0.46 eV) stronger, and a height just over 7% lower, than those on graphite, against marks of 25% and 7%. It met our marks on 6 bond lengths in graphene's holes (1.2% off on average; 4 are EXAFS fits of N-doped carbon powders) and on adatoms' sites and magnetism (5 of 6 right, but not Co's site).", "known_errors": "The search can miss a lower path or minimum. A second one, with other random starts and twice the effort, moved 5 of 58 random cases' barriers by over 0.1 eV: one down by 0.4 eV (53%), and four up by 8 to 14%. Another learned potential led DFT to a barrier over 0.1 eV lower in 2 of 27 (by 4 to 5%), and to such a deeper minimum in 1 of 28 (by 7% of its binding). Cells about twice as large moved 10 barriers by 0.05 eV on average (1.5% of their mean, but 45% of the smallest), and their binding energies by up to 7%, though the cases that depend most on the k-mesh weren't among them. In 4 cases VASP, on the same structures, differed by up to 0.02 eV in the barrier (at most 8%) and up to 0.13 eV in the binding energy (29% of that one).", "definitions": "A minimum counts if the guest has pulled none of the sheet's atoms from its place and lies within 3.3 Å of the defect's axis, or else only where no other was found. A landing is the lowest such one that an atom dropped from that side relaxed into, which can lie within the sheet, or at which the proposed paths stopped at over 2.1 Å from the middle on that side, if the way from there has the same top. A barrier is the path's top over that landing, so it leaves out the energy to get away again afterwards. The binding energy is the free atom's and the empty sheet's, less that of the deepest minimum that counts, which needn't lie on the path. A height is over the sheet's middle plane, as that lies about the atom. The solid metal is fcc Ni.", "empty_sheet": {"cell": "Mo27S53", "unstrained_lattice_constant_A": 3.172, "faces_are_alike": false, "widest_straight_channel_radius_to_the_nuclei_A": 1.81, "cell_moment_muB": {"r²SCAN+rVV10": 0.0, "HSE06+rVV10": 0.0, "rev-vdW-DF2": 0.0, "RPBE": 0.0}, "highest_filled_and_lowest_empty_level_from_the_upper_vacuum_eV": {"r²SCAN+rVV10": [-5.96, -4.96], "HSE06+rVV10": [-6.25, -4.8]}, "about": "This is the lowest form that was found from starts near the plain cut. One whose atoms have hopped to other sites could be lower.", "largest_move_as_the_opening_relaxed_A": 0.09}, "free_atom_moment_muB": {"r²SCAN+rVV10": 2.0, "HSE06+rVV10": 2.0, "rev-vdW-DF2": 2.0, "RPBE": 2.0}, "energies": {"barrier_from_above_eV": {"r²SCAN+rVV10": 3.1, "HSE06+rVV10": 3.32, "rev-vdW-DF2": 3.2, "RPBE": 3.43}, "barrier_from_below_eV": {"r²SCAN+rVV10": 2.14, "HSE06+rVV10": 2.0, "rev-vdW-DF2": 2.18, "RPBE": 2.47}, "binding_energy_eV": {"r²SCAN+rVV10": 4.32, "HSE06+rVV10": 3.71, "rev-vdW-DF2": 4.52, "RPBE": 3.7}, "top_over_the_free_atom_eV": {"r²SCAN+rVV10": -1.22, "HSE06+rVV10": -0.39, "rev-vdW-DF2": -1.32, "RPBE": -0.26}, "deepest_minimum_over_the_solid_metal_eV": {"r²SCAN+rVV10": 0.53}, "top_over_the_solid_metal_eV": {"r²SCAN+rVV10": 3.63}, "deepest_minimum_over_an_adatom_on_the_perfect_sheet_eV": {"r²SCAN+rVV10": -0.97, "HSE06+rVV10": -1.33, "rev-vdW-DF2": -1.02, "RPBE": -0.96}, "top_over_an_adatom_on_the_perfect_sheet_eV": {"r²SCAN+rVV10": 2.14, "HSE06+rVV10": 1.99, "rev-vdW-DF2": 2.18, "RPBE": 2.47}}, "agreement": {"barrier_from_above": "The 4 functionals span 0.33 eV (11% of r²SCAN+rVV10's value), and agree on the sign.", "binding_energy": "The 4 functionals span 0.82 eV (19% of r²SCAN+rVV10's value), and agree on the sign.", "top_over_the_free_atom": "The 4 functionals span 1.06 eV (87% of r²SCAN+rVV10's value), and agree on the sign."}, "rates": {"about": "log₁₀ of the passages a second of an atom at the upper landing, by Arrhenius's law with an assumed, and not calculated, attempt frequency of 10¹³ per second. It leaves out getting away on the far side, and the atom's leaving by easier ways.", "at_100_C": {"r²SCAN+rVV10": -28.9, "HSE06+rVV10": -31.8, "rev-vdW-DF2": -30.2, "RPBE": -33.3, "spread_in_decades": 4.5}, "at_400_C": {"r²SCAN+rVV10": -10.2, "HSE06+rVV10": -11.9, "rev-vdW-DF2": -11.0, "RPBE": -12.7, "spread_in_decades": 2.5}}, "landing_from_above": {"height_A": 1.62, "nearest_neighbours_A": {"Mo": [2.49, 2.49, 2.49]}, "guest_hirshfeld_moment_muB": 0.0, "guest_bader_charge_e": -0.01, "largest_move_of_a_sheet_atom_A": 0.05, "cell_moment_muB": {"r²SCAN+rVV10": 0.0, "HSE06+rVV10": 0.0, "rev-vdW-DF2": 0.0, "RPBE": 0.0}, "highest_filled_and_lowest_empty_level_from_the_upper_vacuum_eV": {"r²SCAN+rVV10": [-5.85, -4.78], "HSE06+rVV10": [-6.16, -4.65]}}, "landing_from_below": {"height_A": -2.46, "nearest_neighbours_A": {"S": [2.1, 2.1, 2.15], "Mo": [2.48]}, "guest_hirshfeld_moment_muB": 0.0, "guest_bader_charge_e": 0.43, "largest_move_of_a_sheet_atom_A": 0.1, "cell_moment_muB": {"r²SCAN+rVV10": 0.0, "HSE06+rVV10": 0.0, "rev-vdW-DF2": 0.0, "RPBE": 0.0}, "highest_filled_and_lowest_empty_level_from_the_upper_vacuum_eV": {"r²SCAN+rVV10": [-5.9, -4.95], "HSE06+rVV10": [-6.19, -4.8]}}, "top_of_the_path": {"height_A": -0.07, "nearest_neighbours_A": {"Mo": [2.23, 2.23, 2.25], "S": [2.27, 2.42, 2.42, 2.44, 2.44]}, "guest_hirshfeld_moment_muB": 0.0, "guest_bader_charge_e": 0.15, "largest_move_of_a_sheet_atom_A": 0.42, "cell_moment_muB": {"r²SCAN+rVV10": 0.0, "HSE06+rVV10": 0.0, "rev-vdW-DF2": 0.0, "RPBE": 0.0}, "highest_filled_and_lowest_empty_level_from_the_upper_vacuum_eV": {"r²SCAN+rVV10": [-5.6, -5.16], "HSE06+rVV10": [-5.91, -5.03]}, "energy_of_bending_the_sheet_alone_eV": 2.49}, "path": {"about": "From above to below, in r²SCAN+rVV10, without the finer mesh. Energies count from the landing from above, and the images' include the smearing's entropy.", "steps": [{"minimum_eV": 0.0, "height_A": 1.62, "nearest_neighbours_A": {"Mo": [2.49, 2.49, 2.49]}}, {"hop": "climbed", "top_eV": 3.1, "images_height_A": [1.62, 1.63, 1.24, 0.7, -0.07, -0.67, -1.06, -1.52, -2.04], "images_eV": [0.0, 0.27, 0.8, 1.7, 3.12, 2.31, 1.99, 1.59, 1.15], "images_cell_moment_muB": [0, 0, 0, 0, 0, 0, 0, 0, 0]}, {"minimum_eV": 1.15, "height_A": -2.04, "nearest_neighbours_A": {"S": [2.06, 2.06, 2.08], "Mo": [2.74, 2.78, 2.78]}}, {"hop": "climbed", "top_eV": 1.91, "images_height_A": [-2.04, -2.36, -2.53, -2.52, -2.46], "images_eV": [1.15, 1.48, 1.91, 1.42, 0.96], "images_cell_moment_muB": [0, 0, 0, 0, 0]}, {"minimum_eV": 0.96, "height_A": -2.46, "nearest_neighbours_A": {"S": [2.1, 2.1, 2.15], "Mo": [2.48]}}], "crosses_this_far_from_the_axis_A": 1.8, "higher_paths_tops_eV": [3.3, 3.69]}, "structures": {"about": "Cartesian positions in Å, from r²SCAN+rVV10, of the guest and of 24 of the sheet's atoms about its way.", "cell": [[14.561, 8.407, 0.0], [-14.561, 8.407, 0.0], [0.0, 0.0, 17.0]], "empty": ["Mo 3.20 -1.85 -0.03", "Mo 1.58 0.91 -0.06", "S 3.15 0.00 1.51", "S 3.22 0.02 -1.57", "Mo -1.58 0.91 -0.06", "S 0.00 0.00 -1.59", "Mo -3.23 3.72 0.00", "S -1.57 2.73 1.51", "S -1.63 2.78 -1.57", "Mo 0.00 3.70 -0.03", "S 1.57 2.73 1.51", "S 1.63 2.78 -1.57", "Mo -1.61 -4.66 0.00", "Mo -3.20 -1.85 -0.03", "S -1.58 -2.73 1.51", "S -1.59 -2.80 -1.57", "Mo 0.00 -1.82 -0.06", "S 1.58 -2.73 1.51", "S 1.59 -2.80 -1.57", "S -4.82 -2.78 1.53", "S -4.85 -2.80 -1.53", "Mo -4.84 0.94 0.00", "S -3.15 0.00 1.51", "S -3.22 0.02 -1.57"], "landing_from_above": ["Ni 0.00 0.00 1.58", "Mo 3.22 -1.86 -0.02", "Mo 1.62 0.93 -0.07", "S 3.17 0.00 1.51", "S 3.25 0.01 -1.58", "Mo -1.62 0.93 -0.07", "S 0.00 0.00 -1.58", "Mo -3.23 3.73 0.00", "S -1.58 2.74 1.51", "S -1.63 2.81 -1.58", "Mo 0.00 3.71 -0.02", "S 1.58 2.74 1.51", "S 1.63 2.81 -1.58", "Mo -1.62 -4.66 0.00", "Mo -3.22 -1.86 -0.02", "S -1.59 -2.74 1.51", "S -1.62 -2.82 -1.58", "Mo 0.00 -1.87 -0.07", "S 1.59 -2.74 1.51", "S 1.62 -2.82 -1.58", "S -4.83 -2.79 1.53", "S -4.86 -2.81 -1.53", "Mo -4.84 0.93 0.00", "S -3.17 0.00 1.51", "S -3.25 0.01 -1.58"], "landing_from_below": ["Ni 0.00 -1.92 -2.53", "Mo 3.23 -1.84 -0.03", "Mo 1.59 0.91 -0.07", "S 3.16 0.00 1.51", "S 3.24 0.03 -1.57", "Mo -1.59 0.91 -0.07", "S 0.00 0.03 -1.63", "Mo -3.23 3.72 0.01", "S -1.57 2.73 1.51", "S -1.64 2.79 -1.57", "Mo 0.00 3.70 -0.03", "S 1.57 2.73 1.51", "S 1.64 2.79 -1.57", "Mo -1.61 -4.67 0.00", "Mo -3.23 -1.84 -0.04", "S -1.58 -2.73 1.48", "S -1.67 -2.83 -1.63", "Mo 0.00 -1.82 -0.05", "S 1.58 -2.73 1.48", "S 1.67 -2.83 -1.63", "S -4.83 -2.78 1.53", "S -4.87 -2.80 -1.53", "Mo -4.84 0.94 0.01", "S -3.16 0.00 1.50", "S -3.24 0.03 -1.57"], "top_of_the_path": ["Ni -1.55 -0.90 -0.10", "Mo 3.28 -1.90 -0.03", "Mo 1.65 0.95 -0.05", "S 3.17 -0.02 1.52", "S 3.25 0.01 -1.56", "Mo -1.64 1.33 -0.08", "S 0.03 0.01 -1.47", "Mo -3.24 3.83 -0.01", "S -1.60 2.96 1.57", "S -1.64 3.01 -1.66", "Mo 0.00 3.79 -0.03", "S 1.56 2.76 1.52", "S 1.63 2.82 -1.56", "Mo -1.61 -4.70 -0.01", "Mo -3.50 -2.02 -0.01", "S -1.57 -2.77 1.43", "S -1.64 -2.85 -1.55", "Mo 0.33 -2.09 -0.08", "S 1.76 -2.87 1.57", "S 1.79 -2.93 -1.66", "S -4.98 -2.88 1.61", "S -5.01 -2.89 -1.58", "Mo -4.88 0.95 -0.01", "S -3.18 0.02 1.43", "S -3.29 0.01 -1.55"]}, "run_times": ["relaxation with r²SCAN+rVV10 in our DFT code (3 atoms): 6 s on 8 vCPUs (AMD EPYC).", "starting structures, relaxed by the learned potential PET-MAD-S 1.6 (80 atoms): 47 s on 4 vCPUs (AMD EPYC).", "r²SCAN+rVV10 relaxations in our DFT code, with searches for lower electronic states, 25 runs (80 to 81 atoms): 99 to 2,872 s each on 16 vCPUs (AMD EPYC, Intel Xeon).", "a search for resting places and paths, by the learned potential PET-MAD-S 1.6 (81 atoms): 1,187 s on 8 vCPUs (Intel Xeon).", "r²SCAN+rVV10 climbing elastic band in our DFT code, with a search for lower electronic states at its top, 4 runs (81 atoms): 514 to 3,673 s each on 16 vCPUs (AMD EPYC, Intel Xeon, Intel Xeon 6975P-C).", "single points in our DFT code, with searches for lower electronic states, by r²SCAN+rVV10, rev-vdW-DF2, RPBE, 5 runs (1 to 81 atoms): 107 to 1,648 s each on 16 vCPUs (AMD EPYC, AMD EPYC 9755, Intel Xeon).", "HSE06+rVV10 single point in our DFT code, started from r²SCAN+rVV10's, with searches for lower electronic states, 3 runs (81 atoms): 2,114 to 7,520 s each on 16 vCPUs (AMD EPYC, Intel Xeon).", "single points in our DFT code, with searches for lower electronic states, by r²SCAN+rVV10 (80 atoms): 302 s on 16 vCPUs (AMD EPYC).", "HSE06+rVV10 single point in our DFT code, started from r²SCAN+rVV10's, with searches for lower electronic states, 2 runs (1 to 80 atoms): 30 to 53 s each on one H200.", "r²SCAN+rVV10 relaxation of the solid metal in our DFT code (1 atoms): 8 s on 8 vCPUs (AMD EPYC)."]}